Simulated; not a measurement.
{"formula": "CeRhAs", "space_group": "Pnma", "property": "relaxed structure and formation energy", "method": {"name": "r²SCAN", "program": "dft", "known_error": "On compounds other than oxides and halides in our tests, it missed measured formation enthalpies by 0.06 eV per atom and volumes by 1.6% on average."}, "notes": ["The hull is built from a list of measured and predicted phases of these elements, in the same method. Most of those were relaxed by a learned potential and then loosely by DFT, which in a few left the potential's cell as it was.", "In our tests the cohesive energies of 22 transition metals missed by 0.4 eV per atom on average, and a compound carries its elements' errors in proportion.", "The formation energy is relative to fcc Ce, fcc Rh and black As (not its usual form).", "r²SCAN leaves the 4f electron of trivalent Ce at the Fermi level, which can make an insulator a metal. A partly filled 4f shell has several states in r²SCAN, and a calculation can end in one that is up to 0.1 eV per atom above the lowest.", "Its gap is called direct or indirect in the zone of the magnetic cell, which is twice as large as the crystal's primitive cell and folds its bands.", "In our tests on intermetallic compounds and pnictides of trivalent Ce, HSE06 closed so narrow a gap in about half, and widened it in most others. So the gap in r²SCAN can be too wide as well as too narrow, and the crystal may be a metal.", "r²SCAN can choose the wrong magnetic order, or give one to a crystal that really has none.", "The moment on Ce is the spin alone, without the orbital moment, which opposes the spin and is usually larger."], "values": {"formation_energy_eV_per_atom": -1.254, "energy_above_hull_meV_per_atom": 0, "cohesive_energy_eV_per_atom": 5.35, "band_gap_eV": 0.12, "gap_is_direct": false, "least_direct_gap_eV": 0.14, "density_g_per_cm3": 8.69, "volume_Å3_per_atom": 20.26, "magnetic_order": "antiferromagnetic", "kind_of_order_is_decided_in_this_method": true, "net_moment_μB_per_formula_unit": 0.0, "dimensions_of_bonding": 3, "is_polar": false, "nearest_neighbours_Å": {"Rh–As": 2.48, "Ce–Rh": 2.74}, "neighbours": {"Ce": "6 Rh (1 at 2.74 and 5 at 3.09 to 3.28 Å), 6 As at 3.06 to 3.21 Å and 2 Ce at 3.85 Å", "Rh": "3 As (2 at 2.48 and 1 at 2.49 Å) and 6 Ce (1 at 2.74 and 5 at 3.09 to 3.28 Å)", "As": "3 Rh (2 at 2.48 and 1 at 2.49 Å) and 6 Ce at 3.06 to 3.21 Å"}, "lowest_mixture_of_other_formulas": [{"formula": "CeAs", "space_group": "Fm-3m", "share_of_atoms": 0.4, "formation_energy_eV_per_atom": -1.752, "structure_is_from": "the Materials Project"}, {"formula": "Ce3Rh7As2", "space_group": "Cmmm", "share_of_atoms": 0.4, "formation_energy_eV_per_atom": -0.898, "structure_is_by_analogy": true}, {"formula": "CeRh3As2", "space_group": "C2/m", "share_of_atoms": 0.2, "formation_energy_eV_per_atom": -0.949, "structure_is_from": "Alexandria"}], "energy_above_that_mixture_meV_per_atom": -4}, "measured": ["Measured at an unlisted temperature: a = 7.535 Å, b = 4.308 Å and c = 7.365 Å (Journal of Alloys and Compounds 313, 5, 2000; COD 1521878). The relaxed volume is 1.7% larger. In the measured cell, the relaxed fractional coordinates put every atom within 0.30 Å of its measured place. One As atom's nearest Ce in the measured crystal lies at 3.05 Å, and in the relaxed one those two lie 3.21 Å apart. One Rh atom's 2 nearest Ce in the measured crystal lie at a mean of 3.06 Å, and in the relaxed one the same atoms lie at a mean of 2.91 Å. Either the calculation or the measurement may be at fault, since published coordinates are often much less sure than the cell.", "Measurements find no magnetic order among its Ce atoms (quoted by Shimada et al., Physica B Condensed Matter, 2003).", "Measured: volume 19.92 Å³/atom (diffraction)."], "structure": {"cell": {"a": 7.688, "b": 4.431, "c": 7.137}, "sites": [["Ce", "4c", -0.0091, 0.25, 0.2314], ["Rh", "4c", 0.2551, 0.25, 0.557], ["As", "4c", 0.2792, 0.25, 0.9053]], "relaxed_in": "r²SCAN", "before_relaxation": {"source": "a measured one from the Crystallography Open Database", "space_group": "Pnma", "cell": {"a": 7.535, "b": 4.308, "c": 7.365}, "sites": [["Ce", "4c", 0.0018, 0.25, 0.2278], ["Rh", "4c", 0.2212, 0.25, 0.5758], ["As", "4c", 0.2639, 0.25, 0.9125]]}}, "notes_on_the_results": {"notes": ["DFT reaches this structure both by itself and after a learned potential has taken the relaxation's first steps. No distortion of lower symmetry was looked for, except any that an order of spins or orbitals brings, so the crystal may be unstable against one.", "Through its 6 As, Ce shares faces with 2 Ce, edges with 6 Ce and 6 Rh, and corners with 12 Ce (Ce–As–Ce 127 to 138°) and 6 Rh. Through its 3 As, Rh shares edges with 6 Ce, and corners with 6 Ce and 6 Rh (Rh–As–Rh 115 to 127°).", "Another structure of this formula, one built by analogy with a form of ThRhAs, in space group P6_3/mmc, is level with the crystal, and has nearly the same volume.", "The relaxed crystal is itself among the listed phases, one from the Materials Project, and the Materials Project or the COD lists a sample in its space group."]}, "run_times": {"relaxation_and_ground_state": ["r²SCAN single point, 13 runs (12 atoms): from 40 s (144 k-points, light settings) to 4.7 min (144 k-points, spin-polarised, light settings) on 4 vCPUs (AMD EPYC), summing to 30 min.", "r²SCAN single point, 13 runs: from 37 s (12 atoms, 400 k-points) to 4.8 min (24 atoms, 192 k-points, spin-polarised) on 16 vCPUs (AMD EPYC), summing to 28 min.", "r²SCAN relaxation, 6 runs: from 81 s (12 atoms, 160 k-points, 8 steps) to 19 min (24 atoms, 192 k-points, spin-polarised, 9 steps) on 16 vCPUs (AMD EPYC), summing to 42 min.", "r²SCAN single point with band energies, 2 runs (24 atoms, 192 k-points, spin-polarised): 4.2 min (bands at 23 k-points) and 5.4 min (bands at 112 k-points) on 16 vCPUs (AMD EPYC).", "Together these used 23 vCPU-hours."]}}